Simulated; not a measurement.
{"material": "amorphous SiO₂/largely crystalline HfO₂ with an oxide layer of 75% Ta and 25% Al", "family": "dipole layers between amorphous silica and largely crystalline hafnia", "design": {"dopant": "Al", "codopant": "Ta", "share": 75}, "added_cations_1e14_per_cm2": {"Al": 1.81, "Ta": 5.44}, "method": "Learned potentials made this structure. NEP89 quenched the two films, and PET-MAD relaxed them, and then, with every mass set to 25 u, melted the middle of the stack at 5000 K, held it at 3200 K for 4.5 ps, cooled it to 1400 K in 9 ps and then to 100 K, and relaxed it. r²SCAN at 500 eV (PAW, Γ point, dipole correction) then relaxed it for up to 12 steps, towards 0.12 eV/Å. Atoms tagged 0 stayed where the potentials put them, and those tagged 2 moved as one body. The undoped stacks' and crystalline oxides' values were calculated beforehand in the DFT code, with the same PAW files. A threshold shift is the vacuum step of a blank, which is the same stack with a layer of HfO₂, less this stack's.", "check_against_measurements": "This method missed its check: for six elements, differences between mean shifts were 0.32 V off, where 0.25 was allowed and predicting no change gives 0.44. That supports a large change's direction, and not its size. The other quantities are unchecked. Measured with Al alone, in other stacks: +40 mV for each 10¹⁴/cm² (Suarez-Segovia et al., IEEE Electron Device Letters), and +0.12 V for 0.56 nm of its oxide (Zheng et al., IEEE Transactions on Electron Devices, 2022).", "limits": "There is no silicon channel, gate metal or fixed charge, and the layer was put at the interface by hand. The potentials have no explicit long-range electrostatics. PET-MAD's energies favour large dipoles more than r²SCAN's do, so it probably exaggerates differences between layers. The slab's free faces can set its gap. The melt's height is fixed by an assumed volume for each oxide, which the added thickness mostly repeats.", "note": "This is one small glass. Its step scatters from glass to glass by 0.6 to 1.2 V, depending on the layer, so only the mean of many is a prediction. A state's shares are as the DFT code divides it among the atoms, and another division would give other shares.", "zero_of_the_shifts": "The blank only adds HfO₂ to HfO₂, which should shift nothing, yet its vacuum step lies 0.26 ± 0.05 V from that of the stack with no layer, for an unknown cause. So the zero of these shifts is unsure by about that much, and those from the blank were mostly more negative than the measured ones.", "threshold_shift_of_all_cells_V": {"mean": 0.017, "standard_error": 0.079, "cells": 126, "mean_from_the_stack_with_no_layer": 0.278}, "r2SCAN": {"vacuum_step_hafnia_less_silica_eV": -1.758, "slab_gap_eV": 3.568, "highest_filled_state_shares": {"Si": 0.01, "O": 0.94, "Hf": 0.0, "Ta": 0.01, "Al": 0.05}, "lowest_empty_state_shares": {"Si": 0.0, "O": 0.34, "Hf": 0.08, "Ta": 0.58, "Al": 0.0}, "threshold_shift_V": 0.51, "largest_force_left_eV_per_angstrom": 0.088, "dopants": {"Al": {"effective_coordination_number": 3.79, "oxygen_bond_angstrom": 1.744, "share_of_its_oxygens_on_Si": 0.14, "share_of_its_oxygens_on_Hf": 0.14}, "Ta": {"effective_coordination_number": 4.43, "oxygen_bond_angstrom": 1.901, "share_of_its_oxygens_on_Si": 0.12, "share_of_its_oxygens_on_Hf": 0.5}}, "Si_O_Si_bridges": 46, "oxygens_on_one_Si": 4, "O_O_bonds": 0}, "structure_from_the_learned_potentials": {"cell_angstrom": [10.5, 10.5, 29.0], "elements": "Si O O O O O O Si O Si O O Si O Si Si O O O O O O O Si O Si Si Si O Si O O Si O Si O O O Si Si O O O O O O Si Si O O O O O O Si Si O O O O O Si Si O O O O Si O Si O Si Hf O O Hf O O Hf Hf Hf O O Hf O O Hf O O O O O O Hf Hf O O Hf O O O O O O O O Hf O O Hf O O Hf Hf O O Hf O O O O O O Hf O Hf O O O Hf O O O Hf Hf Hf Hf O O O O O Hf Hf O Ta O O O Ta O O Ta O O O Ta Al Al Ta O O O O Ta O O O O O", "tags": "11101010101011101001100101010110001111101001011000011100110100110100000121111222111222112121221211121112111222122122121122212111121221212121222211111111111111111111111111", "positions_angstrom": [[7.316, 4.19, 11.729], [2.876, 10.001, 10.839], [2.087, 6.237, 13.736], [4.388, 4.452, 5.944], [10.148, 6.462, 12.003], [7.135, 4.186, 5.877], [2.302, 2.155, 11.602], [8.097, 5.47, 6.252], [6.779, 2.692, 11.946], [2.338, 1.19, 5.688], [6.448, 1.392, 9.676], [5.652, 2.505, 7.321], [5.646, 7.729, 9.483], [6.828, 6.628, 9.729], [9.988, 4.971, 12.678], [0.326, 8.301, 8.313], [8.334, 8.232, 11.65], [5.387, 7.601, 7.921], [7.51, 8.94, 6.855], [7.042, 0.08, 12.006], [4.138, 6.476, 12.486], [2.685, 3.723, 7.656], [7.8, 0.941, 7.445], [1.527, 3.458, 11.026], [9.202, 10.196, 5.299], [6.258, 1.319, 11.295], [0.176, 9.542, 5.631], [2.612, 6.218, 12.177], [9.549, 5.746, 5.551], [3.275, 1.072, 10.872], [0.077, 9.223, 12.23], [5.148, 8.707, 5.66], [6.307, 1.23, 8.093], [0.181, 9.492, 7.245], [2.726, 8.487, 10.261], [6.255, 5.347, 12.015], [9.993, 8.124, 9.715], [4.139, 7.708, 10.051], [7.31, 5.27, 8.981], [5.132, 10.328, 5.916], [8.464, 4.477, 12.82], [1.743, 5.409, 5.716], [5.978, 4.854, 8.158], [2.405, 4.824, 11.343], [0.517, 6.892, 7.523], [3.408, 1.637, 9.335], [5.654, 6.525, 12.93], [0.481, 6.482, 5.949], [0.49, 7.967, 5.163], [2.345, 2.781, 5.23], [3.814, 0.568, 5.37], [6.294, 9.048, 10.152], [1.854, 8.575, 8.914], [0.133, 3.813, 11.737], [2.765, 4.144, 6.086], [6.256, 7.944, 6.591], [7.798, 4.296, 10.173], [6.088, 8.066, 12.662], [8.501, 5.274, 7.828], [4.692, 1.165, 11.626], [6.557, 0.323, 5.253], [7.849, 10.387, 6.184], [6.952, 8.997, 11.648], [2.012, 7.483, 11.342], [1.267, 0.123, 5.058], [1.202, 2.98, 9.481], [5.297, 0.058, 7.542], [2.272, 2.344, 8.401], [1.971, 1.234, 7.272], [5.749, 4.013, 6.767], [7.004, 6.656, 5.972], [9.904, 8.02, 11.401], [9.892, 2.162, 23.506], [6.964, 0.5, 20.233], [6.994, 3.876, 20.211], [0.257, 5.632, 19.872], [7.011, 9.126, 18.445], [3.494, 3.911, 23.933], [2.051, 7.41, 22.411], [4.642, 5.659, 23.499], [2.837, 3.991, 18.403], [9.625, 1.244, 13.92], [6.8, 5.55, 18.252], [9.89, 5.662, 23.515], [5.892, 5.66, 21.914], [5.934, 0.409, 23.88], [0.336, 2.132, 19.845], [1.743, 3.894, 20.219], [8.742, 7.413, 23.942], [4.494, 7.403, 19.945], [8.745, 0.418, 23.941], [1.736, 0.373, 20.227], [8.743, 3.91, 23.936], [4.641, 9.157, 23.505], [0.335, 9.072, 19.86], [0.641, 9.155, 21.93], [6.844, 2.188, 18.122], [8.354, 3.844, 18.441], [9.694, 7.421, 20.067], [0.685, 3.913, 23.879], [6.998, 7.304, 20.249], [5.675, 4.153, 16.32], [9.717, 3.891, 20.068], [3.169, 9.158, 22.117], [1.823, 7.506, 20.249], [8.823, 3.473, 16.394], [2.992, 7.346, 18.508], [8.421, 2.163, 22.117], [0.685, 0.412, 23.879], [7.307, 7.412, 22.408], [1.686, 2.185, 18.317], [3.494, 7.41, 23.932], [9.892, 9.161, 23.516], [5.534, 5.606, 19.828], [8.42, 9.164, 22.13], [3.166, 5.66, 22.116], [8.197, 0.387, 18.498], [0.648, 2.161, 21.924], [4.197, 5.674, 18.082], [9.678, 0.203, 19.921], [0.64, 5.665, 21.928], [3.172, 2.159, 22.123], [5.935, 3.917, 23.88], [5.614, 2.225, 19.773], [3.494, 0.408, 23.936], [5.576, 9.201, 19.83], [4.392, 3.891, 19.898], [9.364, 2.093, 18.49], [1.661, 5.734, 18.458], [7.308, 0.413, 22.413], [10.298, 6.785, 16.018], [8.419, 5.663, 22.126], [5.934, 7.406, 23.875], [8.165, 7.301, 18.534], [7.305, 3.913, 22.408], [2.918, 0.525, 18.522], [4.64, 2.16, 23.512], [1.543, 9.163, 18.192], [5.894, 2.166, 21.929], [4.073, 9.215, 18.269], [0.684, 7.412, 23.889], [5.895, 9.156, 21.922], [2.056, 3.91, 22.407], [2.057, 0.409, 22.409], [4.447, 0.518, 19.91], [1.299, 5.719, 15.358], [2.157, 7.438, 16.392], [5.911, 6.14, 14.484], [8.613, 0.524, 16.508], [5.426, 2.311, 16.245], [4.204, 2.244, 17.945], [4.031, 2.119, 15.079], [8.624, 1.924, 15.335], [5.731, 0.296, 16.639], [2.916, 0.075, 16.426], [0.074, 4.814, 14.198], [5.982, 6.111, 16.37], [3.093, 0.688, 14.649], [0.258, 10.392, 13.534], [0.461, 8.452, 16.562], [4.832, 7.604, 16.46], [2.187, 4.432, 16.327], [7.525, 7.084, 16.526], [4.262, 9.821, 14.439], [4.539, 9.475, 16.21], [0.206, 9.46, 15.108], [9.354, 5.63, 18.331], [9.571, 8.828, 17.926], [6.813, 2.047, 14.93], [1.798, 0.591, 13.636]]}, "structure_after_r2SCAN": {"cell_angstrom": [10.5, 10.5, 29.0], "elements": "Si O O O O O O Si O Si O O Si O Si Si O O O O O O O Si O Si Si Si O Si O O Si O Si O O O Si Si O O O O O O Si Si O O O O O O Si Si O O O O O Si Si O O O O Si O Si O Si Hf O O Hf O O Hf Hf Hf O O Hf O O Hf O O O O O O Hf Hf O O Hf O O O O O O O O Hf O O Hf O O Hf Hf O O Hf O O O O O O Hf O Hf O O O Hf O O O Hf Hf Hf Hf O O O O O Hf Hf O Ta O O O Ta O O Ta O O O Ta Al Al Ta O O O O Ta O O O O O", "tags": "11101010101011101001100101010110001111101001011000011100110100110100000121111222111222112121221211121112111222122122121122212111121221212121222211111111111111111111111111", "positions_angstrom": [[7.19, 4.06, 11.578], [2.897, 9.986, 10.843], [1.808, 6.2, 13.698], [4.388, 4.452, 5.944], [10.1, 6.377, 11.857], [7.135, 4.186, 5.877], [2.217, 2.116, 11.58], [8.097, 5.47, 6.252], [6.872, 2.533, 11.936], [2.338, 1.19, 5.688], [6.425, 1.307, 9.687], [5.652, 2.505, 7.321], [5.619, 7.667, 9.474], [6.833, 6.591, 9.73], [9.812, 4.904, 12.527], [0.326, 8.301, 8.313], [8.236, 8.109, 11.644], [5.387, 7.601, 7.921], [7.51, 8.94, 6.855], [6.87, -0.089, 12.046], [3.945, 6.25, 12.601], [2.685, 3.723, 7.656], [7.8, 0.941, 7.445], [1.375, 3.381, 10.996], [9.202, 10.196, 5.299], [6.213, 1.208, 11.3], [0.176, 9.542, 5.631], [2.425, 6.154, 12.179], [9.549, 5.746, 5.551], [3.24, 1.073, 10.861], [-0.058, 9.168, 12.1], [5.148, 8.707, 5.66], [6.307, 1.23, 8.093], [0.181, 9.492, 7.245], [2.719, 8.464, 10.288], [5.923, 5.049, 11.677], [9.907, 8.084, 9.647], [4.116, 7.638, 10.07], [7.313, 5.243, 8.96], [5.132, 10.328, 5.916], [8.239, 4.624, 12.648], [1.743, 5.409, 5.716], [5.978, 4.854, 8.158], [2.17, 4.788, 11.324], [0.517, 6.892, 7.523], [3.404, 1.65, 9.339], [5.512, 6.245, 12.683], [0.481, 6.482, 5.949], [0.49, 7.967, 5.163], [2.345, 2.781, 5.23], [3.814, 0.568, 5.37], [6.269, 9.007, 10.086], [1.827, 8.573, 8.954], [-0.074, 3.685, 11.64], [2.765, 4.144, 6.086], [6.256, 7.944, 6.591], [7.767, 4.167, 10.066], [5.931, 7.797, 12.443], [8.501, 5.274, 7.828], [4.643, 1.212, 11.633], [6.557, 0.323, 5.253], [7.849, 10.387, 6.184], [6.845, 8.853, 11.599], [1.98, 7.482, 11.36], [1.267, 0.123, 5.058], [1.14, 2.922, 9.438], [5.297, 0.058, 7.542], [2.272, 2.344, 8.401], [1.971, 1.234, 7.272], [5.749, 4.013, 6.767], [7.004, 6.656, 5.972], [9.797, 7.939, 11.307], [9.226, 1.886, 23.298], [6.341, 0.228, 20.023], [6.361, 3.606, 19.968], [-0.354, 5.359, 19.649], [6.465, 8.857, 18.234], [2.828, 3.635, 23.724], [1.385, 7.134, 22.203], [3.976, 5.383, 23.29], [2.26, 3.732, 18.216], [9.038, 1.047, 13.723], [6.211, 5.371, 18.016], [9.224, 5.386, 23.306], [5.226, 5.384, 21.706], [5.268, 0.133, 23.672], [-0.276, 1.865, 19.626], [1.11, 3.651, 20.004], [8.076, 7.137, 23.733], [3.866, 7.162, 19.84], [8.079, 0.142, 23.732], [1.11, 0.11, 20.036], [8.077, 3.634, 23.728], [3.975, 8.881, 23.296], [-0.29, 8.832, 19.664], [-0.025, 8.879, 21.721], [6.229, 1.873, 17.901], [7.745, 3.587, 18.252], [9.072, 7.166, 19.868], [0.019, 3.637, 23.671], [6.366, 7.049, 20.038], [5.175, 3.915, 16.13], [9.095, 3.612, 19.871], [2.503, 8.882, 21.909], [1.154, 7.201, 20.066], [8.165, 3.253, 16.192], [2.383, 7.076, 18.412], [7.755, 1.887, 21.909], [0.019, 0.136, 23.671], [6.641, 7.136, 22.199], [1.104, 1.9, 18.123], [2.828, 7.134, 23.723], [9.226, 8.885, 23.308], [4.924, 5.351, 19.603], [7.754, 8.888, 21.922], [2.5, 5.384, 21.907], [7.589, 0.136, 18.278], [-0.018, 1.885, 21.715], [3.53, 5.432, 18.041], [9.048, -0.049, 19.716], [-0.026, 5.388, 21.719], [2.506, 1.883, 21.914], [5.269, 3.64, 23.671], [4.984, 1.933, 19.563], [2.828, 0.132, 23.727], [4.999, 8.902, 19.606], [3.785, 3.596, 19.716], [8.768, 1.842, 18.264], [1.003, 5.481, 18.183], [6.642, 0.137, 22.204], [9.951, 6.608, 15.856], [7.753, 5.387, 21.918], [5.268, 7.13, 23.667], [7.62, 7.061, 18.344], [6.639, 3.637, 22.199], [2.316, 0.237, 18.307], [3.974, 1.884, 23.303], [1.007, 8.94, 18.072], [5.228, 1.89, 21.72], [3.547, 8.841, 18.003], [0.018, 7.136, 23.681], [5.229, 8.88, 21.714], [1.39, 3.634, 22.198], [1.391, 0.133, 22.2], [3.836, 0.197, 19.672], [1.0, 5.564, 15.26], [1.797, 7.346, 16.258], [5.995, 5.746, 14.145], [8.033, 0.269, 16.297], [4.88, 2.059, 16.079], [3.629, 1.97, 17.756], [3.487, 1.89, 14.936], [8.039, 1.684, 15.143], [5.07, -0.049, 16.352], [2.293, -0.208, 16.256], [-0.162, 4.675, 14.057], [5.757, 5.836, 15.99], [2.499, 0.497, 14.55], [-0.197, 10.323, 13.401], [0.001, 8.303, 16.375], [4.54, 7.242, 15.998], [1.85, 4.194, 16.15], [7.246, 6.836, 16.314], [3.52, 9.542, 14.228], [3.91, 9.09, 15.958], [-0.269, 9.31, 14.921], [8.752, 5.347, 18.145], [9.069, 8.584, 17.72], [6.231, 1.754, 14.732], [1.196, 0.741, 13.585]]}, "run_times": ["melt and quench of 2 cells with the learned potential PET-MAD, 64 runs (170 atoms): 2,696 to 5,265 s each on 4 vCPUs (AMD EPYC, Intel Xeon).", "r²SCAN relaxation, 128 runs (170 atoms): 122 to 1,030 s each on 16 vCPUs (AMD EPYC, Intel Xeon).", "HSE06 single point, 4 runs (170 atoms): 577 to 1,175 s each on 16 vCPUs (Intel Xeon)."]}